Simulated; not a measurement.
{"formula": "Ag9Au2Zn", "space_group": "P4/mmm", "property": "plasma frequency and Fermi velocity", "method": {"name": "r²SCAN", "program": "The DFT code and BoltzTraP2 26.3.1", "known_error": "In our tests on 28 metals, its plasma frequencies missed the measured ones by 13% in the median and were mostly too high, most of all in the magnets Fe and FeSn, at 1.7 and 2.6 times the measured."}, "notes": ["BoltzTraP2 interpolated the bands from 4232 irreducible k-points. The sums over the Fermi surface are at 300 K, without spin–orbit coupling. The plasma frequency is Drude's, unscreened. All electrons are taken to have one mean free path λ, which isn't calculated. Correlations that make electrons heavier are left out."], "values": {"plasma_frequency_eV": 7.59, "rms_fermi_velocity_1e5_m_per_s": 12.1, "resistivity_times_mean_free_path_1e-16_ohm_m2": 10.7, "lowest_plasma_frequency_eV": 7.55, "highest_plasma_frequency_eV": 7.61, "resistivity_times_mean_free_path_along_best_axis_1e-16_ohm_m2": 10.5, "resistivity_times_mean_free_path_along_worst_axis_1e-16_ohm_m2": 10.9}, "structure": {"cell": {"a": 4.101, "c": 12.161}, "sites": [["Ag", "1a", 0, 0, 0], ["Ag", "2e", 0, 0.5, 0.5], ["Ag", "2g", 0, 0, 0.3306], ["Ag", "4i", 0, 0.5, 0.1614], ["Au", "2h", 0.5, 0.5, 0.3312], ["Zn", "1c", 0.5, 0.5, 0]], "relaxed_in": "r²SCAN", "starting_structure": "a calculated one from the Alexandria database"}, "ground_state": {"method": "r²SCAN", "program": "dft", "energy_above_hull_meV_per_atom": 22, "magnetic_order": "none"}, "notes_on_the_results": {"notes": ["The plasma frequency is 7.61 eV in the ab plane and 7.55 along c, with a root mean square of 7.59. On their own k-mesh, these sums have 0.26 states per eV and atom at the Fermi level.", "The resistivity times λ is 10.5 × 10⁻¹⁶ Ω m² in the ab plane and 10.9 along c, with a harmonic mean of 10.7."]}, "run_times": {"this_property": ["r²SCAN single point with band energies (12 atoms, 256 k-points, bands at 50 k-points): 19 s on 4 vCPUs (AMD EPYC).", "r²SCAN single point with band energies, 18 runs (12 atoms, 256 k-points): from 8 s (bands at 112 k-points) to 35 s (bands at 605 k-points) on 16 vCPUs, summing to 6.1 min.", "BoltzTraP2, band interpolation and Boltzmann transport, 5 runs (12 atoms, 8 bands): from 13 s (270 irreducible k-points) to 31 s (1,656 irreducible k-points) on 4 vCPUs (Intel Xeon), summing to 89 s.", "BoltzTraP2, band interpolation and Boltzmann transport (12 atoms, 8 bands, 4,232 irreducible k-points): 86 s on 32 vCPUs (AMD EPYC).", "Together these used 2.5 vCPU-hours."]}}